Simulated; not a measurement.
{"formula": "VSe2", "space_group": "P-3m1", "property": "pair of antisites", "of": {"defect": "Se and V on each other's sites", "ends_as": "another defect, in which an exchanged atom lies far from the site that it was given", "charge": 0}, "method": {"name": "r²SCAN+rVV10 supercell, relaxed in a fixed cell", "program": "dft", "known_error": "It wasn't checked against measurement; in seven tests a larger cell changed it by up to 0.34 eV, and may change it by more where the two atoms aren't neighbours or leave their sites."}, "notes": ["Two nearby atoms of unlike elements, from among Se and V, were exchanged in a ferromagnetic supercell of 54 atoms that repeats every 10.2 Å, and all atoms were relaxed in the fixed cell.", "The remaining notes are on the crystal's structure and ground state.", "Without a U, r²SCAN+rVV10 can turn an insulating sulfide or selenide with moments into a metal, as r²SCAN did GaV₄S₈ in our tests, though most such metals had no gap in HSE06 either.", "r²SCAN+rVV10 can give a metal moments that are too large, or that the real one lacks, and can choose the wrong order."], "caution": "The crystal's structure or ground state is in some doubt; see the notes after the results.", "structure": {"cell": {"a": 3.407, "c": 6.127}, "sites": [["V", "1a", 0, 0, 0], ["Se", "2d", "1/3", "2/3", 0.2498]], "relaxed_in": "r²SCAN+rVV10", "starting_structure": "a calculated one from the Materials Project"}, "values": {"energy_to_exchange_two_nearby_atoms_eV": 3.01}, "ground_state": {"method": "r²SCAN+rVV10", "program": "dft", "energy_above_hull_meV_per_atom": 11, "magnetic_order": "ferromagnetic", "kind_of_order_is_decided_in_this_method": false}, "notes_on_the_results": {"notes": ["The cheapest pair is Se–V (4.22 Å), whose exchange takes 3.01 eV.", "The exchanged V ends 2.7 Å from the site that it was given, so the energy is that of what the swap turns into, and not of a plain pair of antisites. The distances that shorten by 0.4 Å or more, to under 3.6 Å, are 1 Se–V from 4.99 to 2.43 Å, 2 Se–V from 3.64 to 2.50 Å, 2 Se–V from 3.41 to 2.55 Å and 1 V–V from 5.00 to 2.96 Å. One V atom moves by 2.7 Å.", "The exchanged atoms' moments: V +2.0 μB, against +1.2 on its own site. Each is counted in a sphere whose size follows the atom's shortest bond, so part of a change can come from that. It changes the crystal's net moment by +4.96 μB.", "The swap is set against the supercell relaxed without it, which lies 0.11 eV under the undistorted crystal. A learned potential (PET-OMat) gave DFT its first guesses, and found no other low minimum by pushing the atoms around this pair, leaving aside any in which it goes back. Also relaxed: Se–V (2.49 Å), 0.34 eV higher. The relaxation kept any symmetry that the pair has, which may be all that stops its atoms from going back.", "The remaining notes are on the crystal's structure and ground state.", "Another structure of this formula, one built by analogy with a form of TaSe₂, in space group R3m, lies 5 meV per atom below the crystal.", "The magnetic order is undecided, since the lowest states are too close to rank with confidence."]}, "run_times": {"this_property": ["The learned potential PET-OMat, relaxations of a supercell with an antisite pair, 2 runs (54 atoms, 1 defect position): 35 to 66 s each on 16 vCPUs (AMD EPYC).", "r²SCAN+rVV10 relaxation in a fixed cell, 4 runs (54 atoms, 18 k-points, spin-polarised): from 5.5 min (10 steps) to 10 min (21 steps) on 16 vCPUs (AMD EPYC), summing to 32 min.", "r²SCAN+rVV10 single point, 6 runs (spin-polarised): from 51 s (3 atoms, 2,592 k-points) to 7.1 min (54 atoms, 144 k-points) on 16 vCPUs (AMD EPYC), summing to 24 min.", "r²SCAN+rVV10 single point (3 atoms, 324 k-points, spin-polarised): 20 s on 4 vCPUs (AMD EPYC).", "r²SCAN+rVV10 single point (54 atoms, 144 k-points, spin-polarised): 6.0 min on 32 vCPUs (AMD EPYC).", "Together these used 19 vCPU-hours.", "Its runs, timed or not, include those on the perfect crystal."]}}